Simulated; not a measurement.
{"formula": "Ca2SiO4", "space_group": "C2/c", "property": "band gap", "method": {"name": "HSE06, without phonons or spin–orbit coupling, but for the values that name the coupling", "program": "dft", "known_error": "In our tests on crystals other than halides to which it gave 4 to 6 eV, HSE06 missed 14 measured band gaps by 0.4 eV on average, nearly always too narrow, and 28 edges of absorption by as much, either way."}, "values": {"band_gap_eV": 6.0, "gap_type": "direct", "valence_top_at": "Γ", "conduction_bottom_at": "Γ", "least_direct_gap_eV": 6.0, "band_gap_with_spin_orbit_eV": 6.0}, "structure": {"cell": {"a": 16.389, "b": 5.401, "c": 9.981, "beta": 124.71}, "sites": [["Ca", "4c", 0.25, 0.25, 0], ["Ca", "4e", 0, 0.6378, 0.25], ["Ca", "8f", 0.1638, 0.2349, 0.5924], ["Si", "8f", 0.1066, 0.2107, 0.2099], ["O", "8f", 0.0053, 0.306, 0.4068], ["O", "8f", 0.1159, 0.0781, 0.767], ["O", "8f", 0.1677, 0.3934, 0.3704], ["O", "8f", 0.1706, 0.2228, 0.1279]], "relaxed_in": "r²SCAN", "starting_structure": "a calculated one from the Alexandria database"}, "ground_state": {"method": "r²SCAN", "program": "dft", "energy_above_hull_meV_per_atom": 57, "band_gap_eV": 5.0, "magnetic_order": "none"}, "notes_on_the_results": {"notes": ["Spin–orbit coupling doesn't change the gap in r²SCAN on this structure, and so is taken not to change HSE06's.", "The remaining notes are on the crystal's structure and ground state.", "The crystal lies 57 meV per atom above another structure of this formula, a measured one (COD 9014595) in space group Pnma."]}, "run_times": {"this_property": ["HSE06 single point with band energies (28 atoms, 24 k-points, bands at 3 k-points): 22 s on 16 vCPUs (AMD EPYC).", "r²SCAN+SOC single point with band energies (28 atoms, 36 k-points, with a search for the band edges over many further k-points): 31 s on 16 vCPUs (AMD EPYC).", "Together these used 14 vCPU-minutes.", "Of these, the runs added for a study of the band edges with spin–orbit coupling (methods run: r²SCAN+SOC) used 8.3 vCPU-minutes.", "A calculation may also rest on runs that weren't added for it."]}}